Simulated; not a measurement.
{"formula": "Fe3InSnS2", "space_group": "R-3m", "property": "Bader charges", "method": {"name": "r²SCAN, with Bader's analysis of the density", "program": "our DFT code", "known_error": "In our tests on over 100 crystals, our DFT code's and VASP's mean charges of an element differed by 0.01 e in the median, and by about 0.3 e at most, in perchlorates, where our DFT code's match a calculation with all the electrons."}, "notes": ["A Bader charge is not an oxidation state: in a salt it's usually smaller, and in an alloy it also counts how the atoms share the space.", "Our own script averages the atoms' charges, and gives any maximum of the density on a bond between two like atoms of a non-metal or metalloid to those atoms.", "Electrons between the atoms, as in an electride, count as an atom's unless the density has a maximum there.", "The values leave out spin–orbit coupling.", "The remaining notes are on the crystal's structure and ground state.", "r²SCAN can give a metal moments that are too large, or that the real one lacks, and can choose the wrong order.", "r²SCAN puts the magnetic metals Cr, Fe and Co too low in energy beside many of their compounds, so this crystal's energy above the hull may be too high."], "structure": {"cell": {"a": 5.436, "c": 13.907}, "sites": [["Fe", "9d", 0.5, 0, 0.5], ["In", "3a", 0, 0, 0], ["Sn", "3b", 0, 0, 0.5], ["S", "6c", 0, 0, 0.282]], "relaxed_in": "r²SCAN", "starting_structure": "a calculated one, made by putting other elements into a structure from the Materials Project or the Crystallography Open Database and relaxing it with the learned potential PET-OMat"}, "values": {"mean_charges_e": {"Fe": 0.37, "In": 0.49, "Sn": 0.27, "S": -0.93}, "mean_basin_volumes_Å3": {"Fe": 12.2, "In": 19.7, "Sn": 21.3, "S": 20.6}}, "ground_state": {"method": "r²SCAN", "program": "our DFT code", "energy_above_hull_meV_per_atom": 126, "magnetic_order": "ferromagnetic"}, "run_times": {"this_property": ["Our DFT code, r²SCAN single point with Bader charges (7 atoms, 800 k-points, spin-polarised): 76 s on 4 vCPUs (AMD EPYC)."]}}